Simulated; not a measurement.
{"material": "amorphous SiO₂/largely crystalline HfO₂ with an oxide layer of 75% La and 25% Tc", "family": "dipole layers between amorphous silica and largely crystalline hafnia", "design": {"dopant": "La", "codopant": "Tc", "share": 25}, "added_cations_1e14_per_cm2": {"La": 5.44, "Tc": 1.81}, "method": "Learned potentials made this structure. NEP89 quenched the two films, and PET-MAD relaxed them, and then, with every mass set to 25 u, melted the middle of the stack at 5000 K, held it at 3200 K for 4.5 ps, cooled it to 1400 K in 9 ps and then to 100 K, and relaxed it. r²SCAN at 500 eV (PAW, Γ point, dipole correction) then relaxed it for up to 12 steps, towards 0.12 eV/Å. Atoms tagged 0 stayed where the potentials put them, and those tagged 2 moved as one body. The undoped stacks' and crystalline oxides' values were calculated beforehand in the DFT code, with the same PAW files. A threshold shift is the vacuum step of a blank, which is the same stack with a layer of HfO₂, less this stack's. In trials with Tc alone, no chain of bonds joined the silica to the hafnia in 8 of 11 cells. The shift of such a cell is that of two separate faces with the oxide between them, and not of a bonded gate stack.", "check_against_measurements": "This method missed its check: for six elements, differences between mean shifts were 0.32 V off, where 0.25 was allowed and predicting no change gives 0.44. That supports a large change's direction, and not its size. The other quantities are unchecked. No measured shift was compared for Tc.", "limits": "There is no silicon channel, gate metal or fixed charge, and the layer was put at the interface by hand. The potentials have no explicit long-range electrostatics. PET-MAD's energies favour large dipoles more than r²SCAN's do, so it probably exaggerates differences between layers. The slab's free faces can set its gap. The melt's height is fixed by an assumed volume for each oxide, which the added thickness mostly repeats.", "note": "This is one small glass. Its step scatters from glass to glass by 0.6 to 1.2 V, depending on the layer, so only the mean of many is a prediction. A state's shares are as the DFT code divides it among the atoms, and another division would give other shares.", "zero_of_the_shifts": "The blank only adds HfO₂ to HfO₂, which should shift nothing, yet its vacuum step lies 0.26 ± 0.05 V from that of the stack with no layer, for an unknown cause. So the zero of these shifts is unsure by about that much, and those from the blank were mostly more negative than the measured ones.", "threshold_shift_of_all_cells_V": {"mean": -0.511, "standard_error": 0.071, "cells": 113, "mean_from_the_stack_with_no_layer": -0.247}, "r2SCAN": {"vacuum_step_hafnia_less_silica_eV": 0.12, "slab_gap_eV": 0.811, "highest_filled_state_shares": {"O": 0.95, "Si": 0.0, "Hf": 0.04, "Tc": 0.0, "La": 0.01}, "lowest_empty_state_shares": {"O": 0.5, "Si": 0.01, "Hf": 0.0, "Tc": 0.48, "La": 0.0}, "threshold_shift_V": -1.502, "largest_force_left_eV_per_angstrom": 0.412, "dopants": {"La": {"effective_coordination_number": 4.61, "oxygen_bond_angstrom": 2.388, "share_of_its_oxygens_on_Si": 0.27, "share_of_its_oxygens_on_Hf": 0.65}, "Tc": {"effective_coordination_number": 3.98, "oxygen_bond_angstrom": 1.728, "share_of_its_oxygens_on_Si": 0.12, "share_of_its_oxygens_on_Hf": 0.25}}, "Si_O_Si_bridges": 42, "oxygens_on_one_Si": 12, "O_O_bonds": 0}, "structure_from_the_learned_potentials": {"cell_angstrom": [10.5, 10.5, 30.0], "elements": "O O O O O O O O Si O Si O O O Si O Si O O Si O Si O O Si Si Si O O O Si O O O Si O Si O O O Si O O O O O O O O Si Si Si Si O Si O O O O Si O O Si O Si O Si O O O Si Si Hf O O Hf Hf O O O O Hf O O O O O Hf O Hf O O O O Hf O O Hf O Hf O Hf O O O O O O Hf O O O O Hf Hf Hf O Hf O O Hf O O O Hf O Hf O O O Hf Hf O O Hf O Hf O O O Hf O Hf O O Tc O La O Tc La O O La O O La O O O O O O La O La O O", "tags": "001010101101101100101000000111100101010101101000101000101111001110101011212122221212212111121121211212122211222212112122112122122122112111121211111111111111111111111111", "positions_angstrom": [[5.346, 7.885, 5.417], [6.791, 5.822, 5.818], [7.672, 7.518, 11.834], [0.037, 2.566, 6.633], [6.412, 5.797, 13.633], [3.437, 4.273, 8.052], [8.94, 5.566, 12.74], [1.665, 0.792, 5.665], [4.203, 9.0, 11.361], [6.089, 0.975, 10.067], [1.586, 2.216, 6.427], [7.849, 5.341, 10.214], [0.038, 9.694, 9.897], [2.336, 8.826, 7.164], [7.53, 0.588, 9.476], [1.971, 3.791, 9.907], [7.77, 0.373, 6.266], [4.191, 5.452, 5.794], [0.103, 2.57, 14.568], [1.474, 7.513, 7.64], [5.091, 1.806, 12.359], [8.383, 5.905, 6.087], [7.542, 0.557, 7.862], [5.347, 9.317, 7.614], [9.937, 8.491, 5.877], [5.214, 8.133, 8.728], [2.143, 9.734, 5.803], [8.698, 1.433, 10.236], [6.582, 7.814, 9.487], [4.1, 8.302, 9.884], [10.147, 0.6, 10.626], [5.153, 6.782, 7.813], [8.458, 3.424, 7.953], [2.251, 2.062, 12.857], [2.932, 2.97, 8.867], [8.354, 5.64, 15.402], [5.375, 6.476, 6.216], [8.872, 3.631, 16.987], [8.534, 5.994, 7.713], [1.307, 8.409, 11.758], [9.028, 3.075, 6.455], [3.797, 0.273, 14.431], [10.018, 4.416, 9.454], [8.937, 9.77, 5.967], [9.834, 7.08, 10.585], [9.098, 7.178, 5.341], [3.725, 9.862, 5.362], [1.899, 6.135, 6.86], [7.972, 9.7, 10.218], [8.52, 4.809, 8.823], [7.046, 8.558, 10.81], [2.922, 4.879, 6.621], [5.168, 9.394, 5.985], [10.449, 7.977, 7.332], [7.955, 4.956, 16.853], [0.84, 8.941, 5.098], [5.834, 9.203, 11.663], [0.573, 1.79, 10.003], [10.207, 0.532, 12.236], [0.467, 3.395, 10.223], [6.382, 10.398, 5.552], [2.355, 1.893, 7.814], [0.552, 8.176, 10.394], [4.027, 2.324, 9.84], [4.873, 1.404, 13.994], [8.192, 1.866, 5.758], [4.706, 1.306, 10.868], [2.261, 3.598, 5.83], [1.493, 7.462, 9.248], [8.988, 4.465, 5.603], [8.649, 6.294, 11.338], [7.839, 5.124, 13.924], [3.946, 2.403, 24.476], [3.532, 7.434, 20.057], [2.657, 4.156, 24.846], [2.348, 4.243, 18.638], [1.28, 4.155, 23.377], [0.158, 9.405, 23.08], [7.938, 5.898, 22.886], [7.932, 9.4, 22.885], [8.073, 5.909, 18.141], [3.942, 9.403, 24.477], [8.311, 10.08, 20.125], [5.411, 5.904, 23.079], [5.096, 7.653, 24.898], [6.359, 4.409, 21.153], [2.684, 9.403, 22.894], [7.544, 5.987, 20.099], [1.052, 0.589, 17.137], [4.5, 7.228, 17.835], [5.397, 7.193, 16.133], [7.902, 7.652, 24.838], [6.514, 0.981, 21.365], [2.738, 10.22, 18.905], [1.279, 7.656, 23.378], [0.414, 9.216, 19.16], [2.651, 0.653, 24.848], [4.627, 3.962, 16.368], [1.092, 7.732, 21.31], [3.948, 5.903, 24.474], [3.518, 5.369, 17.346], [6.531, 4.154, 23.372], [9.866, 1.827, 18.77], [10.343, 7.656, 24.902], [5.098, 4.154, 24.899], [2.654, 7.656, 24.85], [4.536, 2.796, 14.759], [1.153, 4.249, 21.357], [9.191, 9.403, 24.469], [2.688, 5.907, 22.893], [0.16, 2.405, 23.08], [5.407, 9.405, 23.082], [6.334, 7.522, 21.197], [9.193, 2.404, 24.47], [2.688, 9.139, 20.646], [10.29, 2.328, 16.815], [5.094, 0.654, 24.901], [1.102, 0.927, 19.26], [7.901, 0.656, 24.834], [10.341, 0.654, 24.898], [6.216, 9.806, 20.164], [3.713, 4.446, 20.219], [7.904, 4.156, 24.847], [8.244, 8.82, 14.402], [6.524, 0.655, 23.369], [7.934, 2.412, 22.886], [9.835, 9.084, 20.848], [0.163, 5.906, 23.085], [10.345, 4.152, 24.9], [1.032, 0.191, 21.168], [1.277, 0.655, 23.376], [9.192, 5.902, 24.472], [9.382, 8.642, 17.087], [7.848, 3.512, 13.836], [6.527, 7.655, 23.368], [0.7, 9.079, 15.275], [1.176, 9.099, 17.18], [9.089, 7.27, 20.579], [2.264, 2.405, 19.618], [2.686, 2.401, 22.895], [4.651, 5.997, 20.93], [5.408, 2.405, 23.081], [0.181, 5.756, 20.689], [1.33, 3.404, 17.109], [0.127, 3.616, 11.843], [8.518, 9.561, 15.928], [6.335, 0.791, 14.375], [8.175, 2.341, 20.402], [9.095, 0.709, 15.645], [1.128, 3.241, 13.319], [1.752, 9.802, 13.452], [8.999, 4.589, 20.414], [4.121, 2.682, 17.682], [4.495, 0.281, 17.307], [1.917, 4.601, 13.877], [1.073, 5.7, 18.969], [4.388, 2.203, 20.67], [5.88, 0.974, 18.984], [3.753, 8.325, 12.724], [5.64, 6.086, 19.185], [6.964, 9.733, 16.569], [4.321, 10.192, 20.921], [6.445, 4.368, 16.734], [8.129, 1.508, 13.235], [3.0, 8.412, 17.049], [5.75, 7.86, 14.098], [3.691, 0.036, 11.101], [5.429, 8.912, 18.525]]}, "structure_after_r2SCAN": {"cell_angstrom": [10.5, 10.5, 30.0], "elements": "O O O O O O O O Si O Si O O O Si O Si O O Si O Si O O Si Si Si O O O Si O O O Si O Si O O O Si O O O O O O O O Si Si Si Si O Si O O O O Si O O Si O Si O Si O O O Si Si Hf O O Hf Hf O O O O Hf O O O O O Hf O Hf O O O O Hf O O Hf O Hf O Hf O O O O O O Hf O O O O Hf Hf Hf O Hf O O Hf O O O Hf O Hf O O O Hf Hf O O Hf O Hf O O O Hf O Hf O O Tc O La O Tc La O O La O O La O O O O O O La O La O O", "tags": "001010101101101100101000000111100101010101101000101000101111001110101011212122221212212111121121211212122211222212112122112122122122112111121211111111111111111111111111", "positions_angstrom": [[5.346, 7.885, 5.417], [6.791, 5.822, 5.818], [7.581, 7.443, 11.753], [0.037, 2.566, 6.633], [6.449, 5.434, 13.21], [3.437, 4.273, 8.052], [9.02, 5.527, 12.564], [1.665, 0.792, 5.665], [4.218, 8.989, 11.395], [6.086, 0.982, 10.031], [1.586, 2.216, 6.427], [7.771, 5.334, 10.149], [0.04, 9.735, 9.822], [2.336, 8.826, 7.164], [7.539, 0.608, 9.474], [1.966, 3.816, 9.871], [7.77, 0.373, 6.266], [4.191, 5.452, 5.794], [0.237, 2.319, 14.445], [1.474, 7.513, 7.64], [5.155, 1.754, 12.347], [8.383, 5.905, 6.087], [7.542, 0.557, 7.862], [5.347, 9.317, 7.614], [9.937, 8.491, 5.877], [5.214, 8.133, 8.728], [2.143, 9.734, 5.803], [8.728, 1.489, 10.12], [6.651, 7.961, 9.401], [4.145, 8.249, 9.924], [10.122, 0.621, 10.587], [5.153, 6.782, 7.813], [8.458, 3.424, 7.953], [2.328, 2.101, 12.626], [2.932, 2.97, 8.867], [8.254, 5.442, 15.095], [5.375, 6.476, 6.216], [8.924, 3.429, 16.627], [8.534, 5.994, 7.713], [1.252, 8.381, 11.699], [9.028, 3.075, 6.455], [3.565, 0.408, 14.274], [10.003, 4.439, 9.487], [8.937, 9.77, 5.967], [9.734, 7.155, 10.449], [9.098, 7.178, 5.341], [3.725, 9.862, 5.362], [1.899, 6.135, 6.86], [7.992, 9.792, 10.366], [8.52, 4.809, 8.823], [7.044, 8.591, 10.807], [2.922, 4.879, 6.621], [5.168, 9.394, 5.985], [10.449, 7.977, 7.332], [7.924, 4.696, 16.536], [0.84, 8.941, 5.098], [5.846, 9.221, 11.687], [0.592, 1.814, 10.04], [10.116, 0.518, 12.189], [0.476, 3.418, 10.226], [6.382, 10.398, 5.552], [2.355, 1.893, 7.814], [0.502, 8.203, 10.33], [4.019, 2.335, 9.854], [4.67, 1.545, 13.97], [8.192, 1.866, 5.758], [4.711, 1.293, 10.855], [2.261, 3.598, 5.83], [1.488, 7.46, 9.239], [8.988, 4.465, 5.603], [8.613, 6.295, 11.226], [7.894, 4.867, 13.604], [4.03, 2.155, 24.077], [3.516, 7.148, 19.703], [2.741, 3.908, 24.447], [2.133, 4.044, 18.757], [1.364, 3.907, 22.977], [0.242, 9.157, 22.68], [8.022, 5.65, 22.486], [8.016, 9.152, 22.486], [8.051, 5.712, 17.765], [4.027, 9.155, 24.078], [8.347, 9.834, 19.781], [5.495, 5.656, 22.679], [5.181, 7.405, 24.498], [6.382, 4.179, 20.773], [2.768, 9.155, 22.494], [7.531, 5.752, 19.698], [0.994, 0.312, 16.776], [4.327, 6.94, 17.594], [5.126, 6.402, 15.849], [7.986, 7.404, 24.438], [6.545, 0.661, 20.981], [2.705, 9.867, 18.448], [1.364, 7.408, 22.979], [0.376, 8.99, 18.829], [2.736, 0.405, 24.449], [4.568, 3.834, 16.34], [1.097, 7.496, 20.934], [4.032, 5.655, 24.075], [3.359, 5.054, 17.403], [6.615, 3.907, 22.972], [9.868, 1.506, 18.52], [10.427, 7.408, 24.502], [5.182, 3.906, 24.5], [2.738, 7.408, 24.45], [4.236, 2.973, 14.563], [1.211, 4.068, 20.826], [9.275, 9.155, 24.07], [2.772, 5.659, 22.494], [0.244, 2.158, 22.681], [5.491, 9.158, 22.682], [6.348, 7.316, 20.796], [9.277, 2.156, 24.07], [2.71, 8.894, 20.26], [10.282, 2.06, 16.61], [5.178, 0.407, 24.502], [1.189, 0.682, 18.889], [7.985, 0.408, 24.435], [10.425, 0.406, 24.499], [6.284, 9.471, 19.782], [3.748, 4.165, 20.018], [7.988, 3.909, 24.448], [8.507, 8.479, 13.918], [6.608, 0.407, 22.97], [8.019, 2.164, 22.487], [9.844, 8.872, 20.545], [0.247, 5.658, 22.686], [10.429, 3.905, 24.501], [1.106, -0.089, 20.781], [1.362, 0.407, 22.977], [9.276, 5.654, 24.073], [9.356, 8.238, 16.836], [8.097, 3.275, 13.46], [6.611, 7.407, 22.969], [0.353, 8.929, 15.046], [1.102, 8.813, 16.944], [9.039, 7.082, 20.231], [2.35, 2.071, 19.466], [2.77, 2.153, 22.495], [4.676, 5.734, 20.624], [5.492, 2.158, 22.681], [0.072, 5.607, 20.382], [1.305, 3.045, 17.166], [0.206, 3.683, 11.851], [8.691, 9.116, 15.508], [6.044, 0.989, 14.63], [8.134, 2.051, 19.96], [8.956, 0.379, 15.432], [1.184, 3.158, 13.267], [1.652, 9.759, 13.406], [8.976, 4.367, 20.014], [4.315, 2.318, 17.475], [4.778, 0.066, 16.894], [1.932, 4.484, 13.927], [0.925, 5.622, 18.668], [4.521, 1.933, 20.221], [6.161, 0.656, 18.571], [3.752, 8.298, 12.735], [5.606, 5.805, 18.842], [6.977, 9.058, 15.866], [4.371, 9.923, 20.431], [6.474, 3.994, 16.457], [7.856, 1.182, 13.199], [2.863, 8.023, 16.605], [5.776, 7.374, 14.035], [3.71, 0.013, 11.059], [5.441, 8.594, 18.114]]}, "run_times": ["melt and quench of 2 cells with the learned potential PET-MAD, 64 runs (168 atoms): 2,134 to 11,784 s each on 4 vCPUs (AMD EPYC, Intel Xeon).", "r²SCAN relaxation, 128 runs (168 atoms): 155 to 1,141 s each on 16 vCPUs (AMD EPYC, Intel Xeon).", "HSE06 single point, 4 runs (168 atoms): 984 to 2,833 s each on 16 vCPUs (AMD EPYC, Intel Xeon)."]}